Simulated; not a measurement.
{"material": "amorphous Zn₄₉Ge₂₂Hf₁₇Sn₁₂ oxide", "nominal_atomic_percent": {"Ge": 8.76, "Hf": 6.77, "O": 60.16, "Sn": 4.78, "Zn": 19.52}, "how_its_cells_were_made": "The learned potential PET-MAD-S 1.6 cooled 6 melts of about 102 atoms (starting temperature 3100 to 3700 K) at 68 to 81 K/ps, with its pressure corrected to DFT's, to 45% of their starting temperature, and then to 300 K in a few ps. VASP, in r²SCAN+rVV10 without spin, then relaxed each glass's atoms and volume at 0 K. Springs kept the hot anions from pairing. So fast a quench leaves more disorder than a real glass has, and the composition may really crystallise or unmix.", "cell": "Number 1 of 6. One cell's values scatter about the glass's.", "atoms_in_the_cell": {"Ge": 9, "Hf": 7, "O": 62, "Sn": 5, "Zn": 20}, "structure": {"method": "A learned potential's quench, last relaxed in r²SCAN+rVV10 by our DFT code.", "cubic_cell_side_angstrom": 10.84, "positions_angstrom": {"Ge": [[1.64, 10.6, 0.01], [10.55, 10.12, 2.71], [6.58, 7.45, 10.12], [3.75, 2.16, 2.98], [2.02, 7.47, 0.99], [10.04, 4.17, 3.76], [9.24, 0.93, 5.0], [1.24, 5.01, 8.63], [10.56, 2.5, 10.12]], "Hf": [[7.52, 6.31, 4.88], [7.56, 8.32, 2.28], [5.65, 2.49, 10.82], [6.14, 1.32, 5.73], [2.24, 4.84, 3.13], [3.32, 9.75, 6.41], [8.34, 9.21, 7.46]], "O": [[0.8, 3.53, 4.11], [10.3, 2.16, 5.76], [4.54, 1.48, 1.53], [7.47, 8.02, 6.05], [9.84, 3.83, 0.27], [5.47, 2.15, 3.85], [7.01, 2.34, 1.51], [6.23, 5.36, 6.17], [0.38, 4.86, 7.13], [8.53, 5.1, 7.81], [3.31, 8.63, 4.7], [5.19, 7.01, 0.74], [0.42, 9.04, 3.9], [7.85, 2.39, 6.69], [1.62, 0.04, 5.89], [9.57, 1.28, 0.18], [10.13, 8.28, 7.49], [8.81, 7.43, 3.6], [1.24, 1.4, 10.36], [2.69, 0.91, 3.69], [3.79, 0.27, 7.87], [7.87, 7.76, 8.89], [10.37, 0.76, 3.62], [1.11, 3.64, 9.71], [9.41, 10.35, 6.02], [5.74, 8.97, 10.04], [9.7, 2.39, 8.56], [6.89, 3.23, 9.3], [6.98, 5.19, 3.26], [3.1, 8.42, 2.03], [10.63, 5.22, 2.5], [4.97, 4.38, 0.5], [7.73, 7.24, 0.65], [4.87, 8.65, 7.17], [6.18, 7.68, 3.8], [6.83, 0.02, 7.23], [2.67, 7.57, 10.18], [1.13, 10.45, 1.73], [0.26, 6.29, 9.47], [2.58, 3.14, 1.95], [4.95, 10.65, 5.3], [5.01, 2.75, 6.68], [2.43, 5.72, 1.17], [3.57, 5.87, 6.29], [8.68, 10.54, 8.98], [3.31, 10.38, 10.7], [0.31, 7.49, 1.28], [9.13, 9.67, 1.77], [0.48, 9.56, 10.04], [7.62, 0.81, 4.37], [2.97, 5.19, 8.78], [5.63, 6.19, 9.1], [1.44, 6.37, 4.13], [3.22, 3.32, 4.38], [9.21, 4.92, 5.15], [4.13, 5.53, 3.38], [3.9, 2.66, 9.7], [6.2, 0.85, 9.78], [1.89, 8.4, 7.07], [8.9, 2.94, 3.32], [6.17, 9.74, 2.02], [1.94, 2.69, 6.92]], "Sn": [[3.96, 5.87, 10.39], [7.76, 1.47, 8.61], [9.55, 3.69, 6.91], [3.53, 2.21, 7.88], [1.53, 1.92, 5.13]], "Zn": [[5.36, 10.22, 8.69], [4.21, 7.44, 3.48], [8.91, 2.56, 1.43], [10.71, 7.16, 3.29], [9.53, 10.2, 10.63], [2.49, 2.82, 0.13], [1.07, 8.15, 8.82], [9.45, 6.63, 8.37], [10.54, 5.62, 0.55], [6.26, 0.72, 2.43], [6.95, 3.31, 3.26], [6.67, 4.63, 8.0], [2.2, 6.98, 5.74], [4.62, 9.3, 0.78], [5.89, 8.95, 5.38], [4.91, 6.74, 7.26], [0.29, 9.36, 6.04], [2.42, 9.8, 3.37], [4.51, 4.47, 5.43], [5.58, 5.5, 2.0]]}}, "density": {"method": "The volume that VASP's r²SCAN+rVV10 gave after the learned potential's quench.", "known_error": "It was 4% from the measured density (root mean square) in 45 oxide glasses and dense films.", "g_per_cm3": 6.25}, "thermal_conductivity": {"method": "Calculated by the harmonic theory of Allen and Feldman, in r²SCAN+rVV10 without spin, by our plane-wave PAW DFT code. That relaxed the cell's atoms again at its volume, to 0.003 eV/Å, and found its force constants by perturbation theory, at 500 eV and Γ. They were interpolated to 4×4×4 wavevectors, with the long-ranged forces of the Born charges. A mode's diffusivity sums its couplings to the others by the heat flux, and we gave that sum's delta function a Gaussian's standard deviation of 0.96 meV, which is four spacings of the lower half of the modes. The modes have Bose–Einstein statistics, and the structure is frozen at every temperature. Anharmonicity, the long free paths of sound waves, any electrons' heat and a film's interfaces are left out.", "known_error": "It usually reads low, and it failed its check on films. For about 55 bulk oxide glasses at room temperature, it gave a median 0.8 of the measured value, and 0.65 to 1.1 for eight in ten. About a quarter of those were measured as diffusivities, which we multiplied by our own heat capacities. For 19 oxide and nitride films the median was 0.8 too, but that range was 0.5 to 1.6, and it predicted the changes between one laboratory's films no better than assuming none. In–Zn and In–Ga–Zn oxides read 0.45 to 0.75, and no oxide of Hf or Zr could be checked. Other temperatures are nearly unchecked, and the cold values can be much lower still, as Si₃N₄'s was at 100 K.", "at_300_k_w_per_m_k": 0.755, "along_x_y_and_z_at_300_k_w_per_m_k": [0.72, 0.792, 0.754], "by_temperature_w_per_m_k": {"100 K": 0.428, "150 K": 0.56, "200 K": 0.649, "250 K": 0.711, "300 K": 0.755, "400 K": 0.809, "500 K": 0.84, "600 K": 0.858}}, "dielectric_response": {"method": "Perturbation theory in r²SCAN+rVV10 by our DFT code, on a shifted 2×2×2 mesh, with the ions' part from the harmonic modes at Γ. One soft mode can dominate that part in a cell.", "known_error": "These weren't themselves checked against measurements. In 356 oxide cells both constants were a median 2% above those of a method in VASP, whose static constant erred by about 25% against measured oxides. That one was 1.6 to 1.8 times too high for five of nine films with much La or Zr, and only 0.4 to 0.6 of the four highest measured constants, those of Nb₂O₅, SrTa₂O₆, LaLuO₃ and a bismuth borate.", "electronic_dielectric_constant": 3.91, "static_dielectric_constant": 14.8, "mean_born_charges_e": {"Ge": 3.48, "Hf": 4.91, "O": -2.09, "Sn": 4.03, "Zn": 2.19}}, "run_times": ["r²SCAN+rVV10 relaxation, perturbation theory with a field and Allen–Feldman sums in our DFT code (103 atoms): 738 s on 16 vCPUs (AMD EPYC)."]}